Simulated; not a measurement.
{"material": "amorphous Al₆₂Hf₂₄Sc₁₄ oxide", "nominal_atomic_percent": {"Al": 23.66, "Hf": 9.16, "O": 61.83, "Sc": 5.34}, "how_its_cells_were_made": "The learned potential PET-MAD-S 1.6 cooled 6 melts of about 99 atoms (starting temperature 3700 to 4200 K) at 82 to 93 K/ps, with its pressure corrected to DFT's, to 45% of their starting temperature, and then to 300 K in a few ps. VASP, in r²SCAN+rVV10 without spin, then relaxed each glass's atoms and volume at 0 K. Springs kept the hot anions from pairing. So fast a quench leaves more disorder than a real glass has, and the composition may really crystallise or unmix.", "cell": "Number 3 of 6. One cell's values scatter about the glass's.", "atoms_in_the_cell": {"Al": 23, "Hf": 9, "O": 60, "Sc": 5}, "structure": {"method": "A learned potential's quench, last relaxed in r²SCAN+rVV10 by our DFT code.", "cubic_cell_side_angstrom": 10.265, "positions_angstrom": {"Al": [[3.45, 9.04, 5.39], [0.68, 5.32, 8.78], [0.94, 8.32, 7.16], [8.48, 6.51, 0.4], [8.02, 9.47, 7.22], [3.47, 4.41, 7.31], [4.16, 3.23, 1.16], [1.79, 8.36, 10.18], [5.97, 2.46, 3.28], [8.78, 8.32, 4.5], [5.82, 7.28, 4.6], [8.81, 6.79, 7.32], [8.11, 1.18, 1.21], [6.81, 4.5, 5.43], [8.32, 4.14, 2.56], [6.97, 8.79, 2.08], [6.03, 4.34, 8.71], [6.92, 1.32, 8.67], [7.83, 1.27, 5.26], [0.12, 0.15, 4.9], [3.21, 5.48, 9.81], [10.21, 8.66, 1.93], [9.17, 3.96, 6.5]], "Hf": [[5.78, 5.78, 1.11], [4.73, 0.27, 10.19], [1.18, 6.12, 5.28], [3.97, 4.88, 4.1], [1.46, 2.64, 0.17], [5.4, 7.41, 7.87], [5.09, 1.84, 6.37], [3.68, 8.21, 2.1], [0.77, 2.91, 3.84]], "O": [[6.41, 6.02, 9.17], [3.76, 0.29, 6.21], [8.02, 5.3, 6.67], [9.5, 8.45, 7.75], [1.67, 6.53, 9.92], [0.29, 9.28, 0.34], [7.08, 7.37, 1.04], [9.61, 6.98, 1.66], [10.18, 9.08, 3.67], [5.12, 1.35, 8.44], [1.69, 7.85, 1.83], [5.57, 5.77, 5.39], [2.93, 5.24, 5.83], [3.39, 1.93, 0.17], [0.35, 4.42, 0.14], [3.21, 2.74, 6.65], [9.54, 7.07, 5.4], [6.66, 1.0, 0.2], [5.27, 3.89, 7.23], [1.81, 8.95, 8.52], [8.39, 9.8, 1.87], [5.34, 3.36, 4.75], [7.49, 4.87, 3.84], [9.45, 1.62, 4.43], [4.87, 6.8, 3.14], [7.83, 2.98, 5.87], [2.29, 4.3, 8.71], [9.97, 3.84, 8.02], [4.69, 1.81, 2.24], [7.18, 8.1, 3.78], [2.81, 3.2, 3.75], [0.71, 6.4, 7.32], [1.28, 1.5, 8.79], [6.91, 0.76, 6.85], [2.11, 5.83, 3.5], [5.14, 8.93, 8.97], [7.56, 2.49, 2.36], [0.27, 4.22, 5.37], [5.38, 9.33, 1.68], [1.34, 1.81, 2.06], [10.07, 4.19, 2.64], [4.08, 6.67, 0.66], [8.57, 9.8, 5.49], [9.15, 6.13, 9.09], [3.38, 9.43, 3.68], [2.02, 8.04, 5.73], [6.28, 1.14, 4.44], [3.96, 6.02, 8.2], [7.85, 4.87, 0.96], [2.69, 4.31, 1.04], [9.44, 1.94, 0.28], [4.95, 4.23, 10.13], [1.63, 1.11, 4.67], [5.14, 4.26, 2.36], [0.59, 10.15, 6.6], [8.32, 0.21, 8.66], [4.89, 8.15, 5.84], [7.25, 3.08, 8.79], [7.25, 7.85, 7.09], [3.11, 9.44, 0.57]], "Sc": [[2.12, 1.19, 6.97], [2.96, 1.15, 3.08], [10.26, 10.25, 8.93], [8.87, 3.7, 9.7], [1.1, 5.73, 1.66]]}}, "density": {"method": "The volume that VASP's r²SCAN+rVV10 gave after the learned potential's quench.", "known_error": "It was 4% from the measured density (root mean square) in 45 oxide glasses and dense films.", "g_per_cm3": 5.24}, "thermal_conductivity": {"method": "Calculated by the harmonic theory of Allen and Feldman, in r²SCAN+rVV10 without spin, by our plane-wave PAW DFT code. That relaxed the cell's atoms again at its volume, to 0.003 eV/Å, and found its force constants by perturbation theory, at 500 eV and Γ. They were interpolated to 4×4×4 wavevectors, with the long-ranged forces of the Born charges. A mode's diffusivity sums its couplings to the others by the heat flux, and we gave that sum's delta function a Gaussian's standard deviation of 1.4 meV, which is four spacings of the lower half of the modes. The modes have Bose–Einstein statistics, and the structure is frozen at every temperature. Anharmonicity, the long free paths of sound waves, any electrons' heat and a film's interfaces are left out.", "known_error": "It usually reads low, and it failed its check on films. For about 55 bulk oxide glasses at room temperature, it gave a median 0.8 of the measured value, and 0.65 to 1.1 for eight in ten. About a quarter of those were measured as diffusivities, which we multiplied by our own heat capacities. For 19 oxide and nitride films the median was 0.8 too, but that range was 0.5 to 1.6, and it predicted the changes between one laboratory's films no better than assuming none. In–Zn and In–Ga–Zn oxides read 0.45 to 0.75, and no oxide of Hf or Zr could be checked. Other temperatures are nearly unchecked, and the cold values can be much lower still, as Si₃N₄'s was at 100 K.", "at_300_k_w_per_m_k": 1.08, "along_x_y_and_z_at_300_k_w_per_m_k": [1.07, 1.08, 1.1], "by_temperature_w_per_m_k": {"100 K": 0.417, "150 K": 0.653, "200 K": 0.84, "250 K": 0.98, "300 K": 1.08, "400 K": 1.22, "500 K": 1.29, "600 K": 1.34}}, "dielectric_response": {"method": "Perturbation theory in r²SCAN+rVV10 by our DFT code, on a shifted 2×2×2 mesh, with the ions' part from the harmonic modes at Γ. One soft mode can dominate that part in a cell.", "known_error": "These weren't themselves checked against measurements. In 356 oxide cells both constants were a median 2% above those of a method in VASP, whose static constant erred by about 25% against measured oxides. That one was 1.6 to 1.8 times too high for five of nine films with much La or Zr, and only 0.4 to 0.6 of the four highest measured constants, those of Nb₂O₅, SrTa₂O₆, LaLuO₃ and a bismuth borate.", "electronic_dielectric_constant": 3.48, "static_dielectric_constant": 12.9, "mean_born_charges_e": {"Al": 2.89, "Hf": 4.77, "O": -2.12, "Sc": 3.59}}, "run_times": ["r²SCAN+rVV10 relaxation, perturbation theory with a field and Allen–Feldman sums in our DFT code (97 atoms): 507 s on 16 vCPUs (AMD EPYC)."]}